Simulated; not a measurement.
{"formula": "La4Bi3", "space_group": "I-43d", "property": "surface energy and work function", "of": {"face": "(1 0 0)", "terminations": ["Bi, with 2 La at 0.54 Å beneath it as cut", "2 La, with 2 Bi at 0.70 Å beneath it as cut"]}, "method": {"name": "r²SCAN+rVV10 on a slab", "program": "dft", "known_error": "In our r²SCAN tests on four faces of Fe and Ni, work functions were 0.25 to 1.0 eV too low, and Fe's mean surface energy matched measurement; other magnets' are untested."}, "notes": ["Those differ slightly, which adds to the error of any difference between the runs, and can by itself fail a check.", "The slab was started in the crystal's magnetic order, and no other was tried at the face.", "The surface stress is rough: in our test on one face of a metal, it went from 0.8 to 1.9 N/m with the mesh and the thickness.", "The cut breaks 16.5 La–Bi (3.28 to 3.55 Å) and 4.1 La–La (3.80 Å) bonds per nm², for the two new faces together.", "The slab's two sides differ, so its energy and stress are their means, and any pair of numbers is in the order of the terminations.", "The slab is bare and stoichiometric. A learned potential (PET-OMat) chose its cut and starting positions, from which r²SCAN+rVV10 relaxed it, with its middle held. A reconstruction may have been missed, and no other thickness was tried.", "The values leave out spin–orbit coupling."], "caution": "The crystal's structure or ground state is in some doubt; see the notes after the results.", "structure": {"cell": {"a": 9.86}, "sites": [["La", "16c", 0.0707, 0.0707, 0.0707], ["Bi", "12a", 0.375, 0, 0.25]], "relaxed_in": "r²SCAN+rVV10", "starting_structure": "a calculated one from the Materials Project", "slab": {"atoms": 42, "thickness_A": 14.8, "surface_cell": {"a": 9.86, "b": 9.86, "gamma": 90.0}}}, "values": {"mean_surface_energy_J_per_m2": 0.93, "work_function_eV": [3.32, 2.94], "mean_tensile_surface_stress_averaged_over_directions_N_per_m": 0.2, "outer_atoms_move_out_from_slab_middle_A": [{"Bi": -0.19}, {"La": -0.31}]}, "ground_state": {"method": "r²SCAN+rVV10", "program": "dft", "energy_above_hull_meV_per_atom": 16, "magnetic_order": "ferromagnetic"}, "notes_on_the_results": {"notes": ["Another cut of this face gives 0.9 J/m², as the mean of its two sides.", "Another cut of this face gives 0.97 J/m².", "The remaining notes are on the crystal's structure and ground state.", "DFT often gives a metal weak moments that the real one lacks, so this one's may not be real."]}, "run_times": {"this_property": ["The learned potential PET-OMat, first guess at the structure, which DFT may not use (14 atoms): 7 s on 4 vCPUs (Intel Xeon).", "The learned potential PET-OMat, screening and relaxations of candidate slabs, 3 runs (at most 96 atoms): from 64 s (1 face) to 1.7 min (8 faces) on 16 vCPUs, summing to 4.2 min.", "r²SCAN+rVV10 relaxation in a fixed cell, 4 runs (spin-polarised, cell with vacuum): from 5.2 min (28 atoms, 25 k-points, 6 steps) to 12 min (42 atoms, 15 k-points, 5 steps) on 16 vCPUs (AMD EPYC), summing to 33 min.", "r²SCAN+rVV10 relaxation in a fixed cell (56 atoms, 15 k-points, spin-polarised, cell with vacuum, 5 steps): 23 min on 32 vCPUs (AMD EPYC).", "r²SCAN+rVV10 relaxation in a fixed cell (42 atoms, 16 k-points, spin-polarised, cell with vacuum, 7 steps): 16 s on one H100 GPU.", "r²SCAN+rVV10 single point, 4 runs (spin-polarised): from 8.9 min (14 atoms, 476 k-points) to 72 min (28 atoms, 49 k-points, cell with vacuum) on 16 vCPUs (AMD EPYC), summing to 3.1 h.", "r²SCAN+rVV10 single point (28 atoms, 238 k-points, spin-polarised): 26 min on 32 vCPUs (AMD EPYC).", "r²SCAN+rVV10 single point, 5 runs (spin-polarised): from 10 s (14 atoms, 504 k-points) to 41 s (84 atoms, 18 k-points, cell with vacuum) on one H100 GPU, summing to 99 s.", "r²SCAN+rVV10 single point, 2 runs (spin-polarised, cell with vacuum): 6.4 min (42 atoms, 36 k-points) and 19 min (84 atoms, 14 k-points) on 32 vCPUs (AMD EPYC).", "r²SCAN+rVV10 single point (14 atoms, 490 k-points, spin-polarised): 6.8 min on 16 vCPUs (AMD EPYC).", "r²SCAN+rVV10 relaxation in a fixed cell, 2 runs (84 atoms, spin-polarised, cell with vacuum, 4 steps): 5.0 h (8 k-points) and 8.1 h (10 k-points) on 32 vCPUs.", "r²SCAN+rVV10 single point (28 atoms, 238 k-points, spin-polarised): 5.0 min on 32 vCPUs (AMD EPYC).", "r²SCAN+rVV10 single point, with its SCF unconverged (56 atoms, 28 k-points, spin-polarised, cell with vacuum): 4.0 h on 32 vCPUs (AMD EPYC).", "r²SCAN+rVV10 single point, out of memory (56 atoms, 28 k-points, spin-polarised, cell with vacuum): 7 s on 32 vCPUs (AMD EPYC).", "r²SCAN+rVV10 single point, unfinished (56 atoms, 28 k-points, spin-polarised, cell with vacuum): 5.0 h on 32 vCPUs (AMD EPYC).", "Together these used 809 vCPU-hours and 1.9 min of an H100.", "These runs were for 8 cuts of its faces together."]}}